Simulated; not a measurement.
{"formula": "SrCrF5", "space_group": "P2_12_12_1", "property": "refractive index and optical absorption", "method": {"name": "r²SCAN+U by independent particles, moved to HSE06's gap, without excitons, local fields, phonons or spin–orbit coupling", "program": "dft", "known_error": "We have no test on magnets, and in our tests on 54 other crystals with direct gaps over 1.2 eV, it missed the refractive index measured below the gap by 3% on average."}, "notes": ["In a magnet one shift for all transitions is crude, and those within an ion's own shell, which colour many such crystals, are missing.", "The onsets share the error of HSE06's gap. In our tests on 44 magnetic insulators of 3d metals, HSE06 missed the measured gap, mostly an edge of absorption, by 0.7 eV on average, and was usually too wide.", "Coordinates of k are in the reciprocal axes of the conventional cell.", "The remaining notes are on the crystal's structure and ground state.", "In our tests on five chlorides and bromides, the gap in r²SCAN with a U was up to 1.5 eV too narrow. We have tested no fluoride, whose gap may be several eV too narrow.", "r²SCAN+U can choose the wrong magnetic order, or give one to a crystal that really has none."], "caution": "The crystal's structure or ground state is in some doubt; see the notes after the results.", "structure": {"cell": {"a": 4.989, "b": 5.591, "c": 13.292}, "sites": [["Sr", "4a", 0.2437, 0.1558, 0.3412], ["Cr", "4a", 0.1738, 0.8614, 0.5883], ["F", "4a", 0.0068, 0.1236, 0.5244], ["F", "4a", 0.0793, 0.3688, 0.8068], ["F", "4a", 0.0641, 0.1338, 0.9791], ["F", "4a", 0.1219, 0.9328, 0.1691], ["F", "4a", 0.159, 0.3955, 0.1555]], "relaxed_in": "r²SCAN+U (U = 1 eV on Cr)", "starting_structure": "a guess, made by putting other elements into another crystal's structure, and relaxing or resizing it with learned potentials"}, "values": {"refractive_index_at_long_wavelengths": 1.53, "electronic_permittivity": 2.33, "refractive_index_at_589_nm": 1.54, "refractive_index_at_589_nm_by_polarisation": {"along a": 1.53, "along b": 1.53, "along c": 1.54}, "birefringence_at_long_wavelengths": 0.01, "birefringence_at_589_nm": 0.01, "abbe_number": 76, "onset_of_direct_absorption_at_1_per_μm_eV": 5.85, "onset_above_band_gap_eV": 0.04, "onset_of_direct_absorption_at_10_per_μm_eV": 8.28, "direct_absorption_at_589_nm_per_μm": 0, "efficiency_of_an_ideal_solar_cell_0.5_μm_thick_by_direct_absorption_percent": 0.0}, "ground_state": {"method": "r²SCAN+U", "program": "dft", "energy_above_hull_meV_per_atom": 0, "magnetic_order": "antiferromagnetic", "kind_of_order_is_decided_in_this_method": false}, "notes_on_the_results": {"notes": ["Every transition is moved up by 1.78 eV, which makes the least direct gap 5.83 eV, as in HSE06. That is also its band gap, to within 0.02 eV.", "The transition across r²SCAN+U's least direct gap, at the zone-boundary point k = (0.5, 0.5, 0), is forbidden or nearly so: its Kane energy 2|p|²/m is under 0.01 eV. No transition at that point up to 3.0 eV higher has a mean Kane energy of 1 eV.", "Some polarisation reaches 1 per μm at 5.84 eV, and each has done so by 5.89 eV. But they don't all reach it at once until 6.91 eV. By axis, it is first reached at 5.84 eV along a, 5.86 eV along b and 5.89 eV along c.", "Up to 13 eV, the mean ε₂, smoothed by 0.1 eV, has peaks of 0.17 at 7.0 eV, 2.4 at 9.4 eV, 2.5 at 10.4 eV and 1.6 at 11.7 eV.", "The remaining notes are on the crystal's structure and ground state.", "The magnetic order is undecided, since the lowest states are too close to rank with confidence.", "The gap depends on the order: in r²SCAN+U and on the same k-points, another state, with a net moment of 1.5 μB per formula unit, has a gap that is 0.31 eV narrower."]}, "run_times": {"this_property": ["HSE06 single point with band energies (28 atoms, 18 k-points, bands at 8 k-points, spin-polarised): 79 s on 16 vCPUs (AMD EPYC).", "r²SCAN+U single point with independent-particle optics (28 atoms, 100 k-points, 50-point k-mesh for the optics, 239 bands, k·p interpolation between the k-points, spin-polarised): 1.8 min on 16 vCPUs (AMD EPYC).", "r²SCAN+U single point with independent-particle optics (28 atoms, 100 k-points, 1 k-point for the optics, 88 empty bands, spin-polarised): 97 s on 16 vCPUs (AMD EPYC).", "Together these used 76 vCPU-minutes."]}}